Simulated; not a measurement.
{"formula": "LuVO4", "space_group": "I4_1/amd", "property": "the optical frequencies, with the atoms that move in each", "method": {"name": "lattice dynamics at Γ, starting from the crystal as relaxed in PBE+D3", "program": "our DFT code", "run_in": "PBE+D3", "as_run": ["Our DFT code calculated the vibrations at Γ by perturbation theory in PBE+D3, for the relaxed crystal."], "in_general": "The harmonic frequencies at the zone centre of the primitive cell are calculated in the ground state's own method and magnetic order, for a metal or an insulator. They leave out the longitudinal shift, anharmonicity and the rest of the zone, so they can't show that a crystal is stable. Against 15 or more crystals' measurements, r²SCAN's and HSE06's highest frequency was typically 2 or 3% off, more if soft. Our DFT code gives the force constants, or VASP the forces on displaced atoms, from which our own scripts take them. The scripts impose the crystal's symmetry and the acoustic sum rule, and find the modes."}, "notes": ["Our DFT code calculated the vibrations at Γ by perturbation theory in PBE+D3, for the relaxed crystal."], "values": {"lowest_optical_vibration_at_Γ_in_cm⁻¹": 89, "highest_vibration_at_Γ_without_the_longitudinal_shift_in_cm⁻¹": 898}, "structure": {"origin_choice": 2, "cell": {"a": 7.041, "c": 6.232}, "sites": [["Lu", "4a", 0, 0.75, 0.125], ["V", "4b", 0, 0.25, 0.375], ["O", "16h", 0, 0.0625, 0.1997]], "relaxed_in": "PBE+D3", "starting_structure": "a measured one from the Crystallography Open Database"}, "notes_on_the_results": {"notes": ["Optical vibrations at Γ in cm⁻¹, each with the element that has the largest share of its kinetic energy: 89 (100% O), 103 (×2, 85% Lu), 110 (97% Lu), 153 (×2, 86% O), 175 (×2, 36% O), 179 (100% O), 181 (50% O), 231 (×2, 93% O), 244 (×2, 49% O), 257 (100% O), 261 (51% O), 305 (×2, 80% O), 347 (100% O), 365 (100% O), 383 (×2, 87% O), 434 (64% O), 440 (100% O), 477 (79% O), 781 (×2, 68% O), 810 (63% O), 822 (70% O), 837 (×2, 72% O), 879 (100% O), 898 (100% O). In a polar crystal these are the transverse frequencies.", "Each element's frequency in cm⁻¹, if one of its atoms moved in every primitive cell, all in step, with the other atoms held, as a root mean square over sites and directions: Lu 128, V 503 and O 493. The root mean square of all the frequencies at Γ, with the three acoustic ones as zero, is 455 cm⁻¹."]}, "run_times": {"this_calculation": ["Our DFT code, PBE+D3 DFPT Γ-point phonons with their ground state (12 atoms, 5×5×5 k-mesh): 45 s on 16 vCPUs (AMD EPYC)."]}}